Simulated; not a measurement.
{"formula": "Ba2CuUO6", "space_group": "I4/m", "property": "refractive index and optical absorption", "method": {"name": "r²SCAN by independent particles, moved to HSE06's gap, without excitons, local fields, phonons or spin–orbit coupling", "program": "dft", "known_error": "We have no test on magnets, and in our tests on 54 other crystals with direct gaps over 1.2 eV, it missed the refractive index measured below the gap by 3% on average."}, "notes": ["Spin–orbit coupling, which is left out, narrows the band gap by an estimated 0.12 eV, and may move the onsets by as much.", "The onsets share the error of HSE06's gap. In our tests on nine magnetic oxides of copper, HSE06's gap was always wider than the measured one, by 1.4 eV on average.", "The remaining notes are on the crystal's structure and ground state.", "With spin–orbit coupling a gap in r²SCAN is usually too narrow, so it needn't be nearer the real one than the gap without.", "r²SCAN can choose the wrong magnetic order, or give one to a crystal that really has none."], "caution": "Some of these results are doubtful; see the notes after them.", "values": {"refractive_index_at_long_wavelengths": 2.13, "electronic_permittivity": 4.52, "refractive_index_at_589_nm": 2.19, "refractive_index_at_589_nm_by_polarisation": {"across c": 2.23, "along c": 2.11}, "birefringence_at_long_wavelengths": 0.088, "birefringence_at_589_nm": 0.119, "abbe_number": 21, "onset_of_direct_absorption_at_1_per_μm_eV": 3.28, "onset_above_band_gap_eV": 0.12, "onset_of_direct_absorption_at_10_per_μm_eV": 4.17, "direct_absorption_at_589_nm_per_μm": 0, "efficiency_of_an_ideal_solar_cell_0.5_μm_thick_by_direct_absorption_percent": 2.0}, "structure": {"cell": {"a": 5.753, "c": 8.983}, "sites": [["Ba", "4d", 0, 0.5, 0.25], ["Cu", "2a", 0, 0, 0], ["U", "2b", 0, 0, 0.5], ["O", "4e", 0, 0, 0.2745], ["O", "8h", 0.221, 0.2632, 0]], "relaxed_in": "r²SCAN", "starting_structure": "a calculated one from the Materials Project"}, "ground_state": {"method": "r²SCAN", "program": "dft", "energy_above_hull_meV_per_atom": 21, "magnetic_order": "antiferromagnetic"}, "notes_on_the_results": {"notes": ["Every transition is moved up by 1.84 eV, which makes the least direct gap 3.16 eV, as in HSE06. That is also its band gap.", "The transition across r²SCAN's least direct gap is forbidden or nearly so: its Kane energy 2|p|²/m is under 0.01 eV. No transition at that point up to 3.0 eV higher has a mean Kane energy of 1 eV.", "Some polarisation reaches 1 per μm at 3.26 eV, and at 3.37 eV all of them do, a spread of 0.11 eV. By axis, it is first reached at 3.26 eV across c and 3.37 eV along c.", "Up to 10 eV, the mean ε₂, smoothed, has peaks of 0.34 at 3.4 eV, 2.8 at 4.3 eV, 4.7 at 5.4 eV and 3.2 at 7.9 eV.", "Sunlight (AM1.5G) offers 1.2 mA/cm² above the band gap of 3.16 eV, of which a film 500 nm thick on a mirror, with no reflection at its front, absorbs 0.8. With only the radiative loss of a perfect absorber with that gap, a film's efficiency would be 2.0%. That is as uncertain as the absorption near the edge.", "The shift exceeds the gap that it corrects, so the strength of the absorption near the edge is uncertain. Where that absorption is strong, the index is uncertain too, even at long wavelengths. In a magnet one shift for all transitions is crude, and those within an ion's own shell, which colour many such crystals, are missing. If p, d or f levels of uranium form a band edge, spin–orbit coupling mixes them, which can brighten a weak or forbidden transition, though not one that parity forbids, and can shrink the spread between polarisations. r²SCAN misplaces the f levels of uranium, so the transitions from or to them are unreliable.", "The order of its spins splits polarisations that the given structure makes alike, so the spread of the onsets is unsure, and the birefringence may owe something to that order.", "The remaining notes are on the crystal's structure and ground state.", "Without a U, the gap in r²SCAN of a compound with moments on an open d shell can be several times too narrow."]}, "run_times": {"this_property": ["HSE06 single point with band energies (20 atoms, 30 k-points, bands at 6 k-points, spin-polarised): 6.5 min on 16 vCPUs (AMD EPYC).", "r²SCAN single point with independent-particle optics, 2 runs (20 atoms, 216 k-points, spin-polarised): 80 s (1 k-point for the optics, 71 empty bands) and 23 min (107 empty bands) on 16 vCPUs (AMD EPYC).", "Together these used 8.3 vCPU-hours."]}}